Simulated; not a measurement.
{"material": "amorphous Zr₆₆Hf₁₈Mg₁₆ oxide", "family": "amorphous high-κ oxides", "design": {"base": "Zr", "second": "Mg", "second_percent": 16, "third": "Hf", "third_percent": 18, "fourth": null, "fourth_percent": 0, "nitrogen": 0}, "nominal_atomic_percent": {"Hf": 6.34, "Mg": 5.63, "O": 64.79, "Zr": 23.24}, "method": "One cell of this glass, which learned potentials quenched from the melt and DFT then relaxed. One cell's values scatter about the glass's. Springs kept the hot anions from pairing. So fast a quench leaves more disorder than a real glass has, and the composition may really crystallise or unmix. VASP then calculated the cells in r²SCAN+rVV10 at one k-point, without spin. A cell counts as relaxed if no force is over 0.15 eV/Å. A learned potential proposes how the ions follow a strain or a field, and directions in which it slides are pinned. That can leave one cell's modulus a fifth too high. The moduli are Voigt's averages, an upper bound. Neighbours are counted within 1.32 times the cation's usual distance to its three nearest anions, and their means are over the cations. The mean bond length averages each kind of bond's median. The formation energy is from the elements' crystals and molecules, whose runs had their own cutoff and k-meshes, with no correction. The electrons' responses are plain r²SCAN's. The spectrum is of independent electrons on a finer mesh, with the empty bands raised by HSE06's shift. Tauc's line is fitted where α is 30,000 to 200,000 per cm, and no gap is given where it ends well below the cells' lowest transitions. The index is at 633 nm, from ε∞ in a finite field, with that spectrum's dispersion.", "check_against_measurements": {"summary": "Against measurements on dense films and bulk glasses of oxides and oxynitrides, this method's mean error, and its root-mean-square error in a change, were: density 1% low and 5% (45 cases); Young's modulus 18% low and 21% (29 cases); index 1% high and 3% (34 cases); dielectric constant κ 3% low and 37% (76 cases); Tauc gap 13% low and 23% (31 cases, and 1 with no value). Over amorphous materials of all sorts, they were 1% high and 2% for 50 bond lengths, and 1% high and 13% for 53 coordination numbers. No formation energy or thermal conductivity was compared.", "properties": {"density": {"bar": "met", "least_change_taken_as_resolved": "12%"}, "Young's modulus": {"bar": "missed, with an error in a change of 21% (23% among films), against a bar of 11% and 64% for predicting no change", "least_change_taken_as_resolved": "26%"}, "refractive index": {"bar": "missed, with an error in a change of 4.1% among films, against a bar of 3.5% and 19% for predicting no change", "least_change_taken_as_resolved": "7%"}, "dielectric constant κ": {"bar": "missed, with an error in a change of 37% (45% among films), against a bar of 15% and 90% for predicting no change", "least_change_taken_as_resolved": "57%"}, "Tauc gap": {"bar": "missed, with an error in a change of 23%, against a bar of 9% and 39% for predicting no change", "least_change_taken_as_resolved": "26%"}, "mean bond length": {"bar": "missed, with an error in a change of 2.7% among films, against a bar of 2% and 22% for predicting no change", "least_change_taken_as_resolved": "4%"}, "mean coordination number": {"bar": "missed, with an error in a change of 13% (15% among films), against a bar of 10% and 69% for predicting no change", "least_change_taken_as_resolved": "17%"}}}, "known_limit": "In the comparison with measurements, five of nine films with much La or Zr had a calculated κ of 1.6 to 1.8 times the measured one, though two of LaLuO₃ had a third too little. So a rise in κ that comes from adding either may not be real.", "atoms_in_the_cell": {"Hf": 6, "Mg": 6, "O": 64, "Zr": 23}, "density_g_per_cm3": 6.066, "youngs_modulus_gpa": 148.173, "mean_coordination": 6.314, "mean_bond_length_angstrom": 2.119, "formation_energy_ev_per_atom": -3.58, "bulk_modulus_gpa": 137.795, "shear_modulus_gpa": 56.093, "failures": [], "structure_from_the_learned_potential": {"cubic_cell_side_angstrom": 10.626, "positions_angstrom": {"Hf": [[9.693, 7.401, 2.443], [5.221, 0.624, 5.591], [9.564, 4.732, 4.072], [0.012, 9.412, 8.439], [10.494, 4.84, 0.089], [4.707, 4.493, 0.322]], "Mg": [[0.903, 7.62, 5.53], [9.577, 1.744, 7.031], [5.219, 6.576, 7.869], [4.038, 8.682, 3.511], [0.012, 2.139, 1.962], [7.125, 3.997, 8.949]], "O": [[6.338, 4.158, 1.758], [3.32, 2.233, 8.882], [8.838, 6.6, 7.944], [3.211, 0.066, 5.621], [5.547, 7.136, 5.973], [6.759, 0.359, 1.257], [8.744, 1.968, 1.244], [7.995, 3.28, 4.021], [10.398, 6.655, 4.3], [5.103, 10.198, 7.438], [8.072, 5.3, 5.666], [1.216, 8.019, 7.497], [2.436, 4.709, 4.196], [2.822, 8.352, 0.202], [2.217, 0.619, 0.435], [7.253, 0.654, 9.11], [2.89, 8.099, 5.474], [6.315, 8.069, 8.771], [0.084, 1.296, 5.355], [0.383, 0.299, 2.484], [3.706, 5.141, 9.334], [0.138, 3.227, 3.578], [1.688, 5.808, 0.392], [8.654, 9.114, 9.242], [6.604, 5.643, 10.052], [3.37, 4.231, 1.825], [7.236, 0.433, 6.096], [8.989, 4.269, 9.496], [0.217, 9.351, 4.961], [2.711, 9.921, 2.713], [8.928, 6.407, 0.709], [1.739, 10.503, 8.172], [0.485, 8.215, 10.0], [3.186, 3.011, 5.978], [2.438, 1.946, 3.747], [0.03, 4.526, 5.846], [10.475, 0.323, 9.945], [5.666, 3.02, 9.824], [9.38, 10.441, 7.19], [4.781, 6.435, 0.94], [5.454, 2.243, 7.063], [7.907, 0.453, 3.521], [8.164, 6.01, 3.173], [0.502, 2.665, 7.802], [10.548, 5.295, 2.178], [0.666, 3.01, 0.245], [0.979, 7.83, 2.193], [4.876, 9.201, 1.753], [8.41, 8.537, 3.696], [3.778, 7.855, 8.533], [8.027, 8.558, 6.134], [5.684, 2.209, 4.398], [8.246, 3.197, 7.207], [3.355, 6.916, 3.282], [6.918, 8.109, 0.779], [4.836, 2.015, 2.053], [6.085, 7.402, 3.28], [5.872, 4.707, 7.439], [4.635, 10.418, 10.135], [3.228, 5.617, 6.892], [5.5, 9.895, 4.142], [0.578, 5.461, 8.833], [5.227, 4.684, 4.65], [9.371, 9.265, 1.306]], "Zr": [[3.896, 6.191, 5.123], [1.086, 9.502, 1.013], [6.765, 3.596, 5.749], [7.295, 9.681, 7.705], [2.048, 6.903, 9.325], [3.07, 9.278, 7.137], [6.766, 6.166, 1.686], [6.819, 9.421, 2.607], [8.941, 10.16, 5.035], [1.399, 1.739, 9.372], [4.837, 8.277, 10.516], [9.647, 4.825, 7.605], [1.272, 3.018, 5.315], [2.011, 5.823, 2.395], [1.49, 0.1, 4.147], [7.295, 7.063, 4.952], [3.952, 0.358, 1.387], [3.957, 3.274, 3.601], [8.539, 0.16, 0.183], [5.278, 1.257, 8.923], [7.081, 2.17, 2.488], [8.003, 7.142, 9.642], [3.974, 3.847, 7.637]]}}, "structure_relaxed_by_dft": {"cubic_cell_side_angstrom": 10.59, "positions_angstrom": {"Hf": [[9.642, 7.439, 2.453], [5.289, 0.581, 5.547], [9.548, 4.692, 4.049], [10.541, 9.137, 8.418], [10.466, 4.809, 0.064], [4.622, 4.403, 0.454]], "Mg": [[0.911, 7.566, 5.524], [9.299, 1.693, 7.079], [5.254, 6.603, 7.767], [4.201, 8.574, 3.411], [0.027, 2.101, 1.963], [7.04, 4.037, 8.924]], "O": [[6.368, 4.148, 1.701], [3.29, 2.131, 8.797], [9.214, 7.016, 7.887], [3.263, 0.068, 5.641], [5.453, 7.135, 5.88], [6.657, 0.454, 1.233], [8.714, 2.035, 1.256], [7.918, 3.342, 4.06], [10.586, 6.542, 4.16], [5.187, 10.163, 7.393], [8.081, 5.413, 5.743], [1.288, 7.877, 7.484], [2.36, 4.714, 4.265], [2.867, 8.305, 0.189], [2.35, 0.62, 0.393], [7.303, 0.79, 9.059], [2.858, 8.072, 5.462], [6.389, 8.007, 8.64], [10.493, 1.172, 5.305], [0.455, 0.226, 2.402], [3.578, 5.019, 9.423], [0.094, 3.132, 3.627], [1.61, 5.802, 0.426], [8.583, 9.119, 9.336], [6.51, 5.697, 9.964], [3.236, 4.233, 1.915], [7.346, 0.642, 6.119], [8.829, 4.736, 9.392], [0.239, 9.259, 4.925], [2.855, 9.891, 2.696], [8.897, 6.465, 0.756], [1.687, 10.317, 8.172], [0.489, 8.073, 10.019], [3.084, 3.05, 6.033], [2.35, 1.899, 3.853], [0.012, 4.494, 5.846], [10.508, 0.165, 10.005], [5.564, 3.044, 9.749], [9.37, 10.319, 7.232], [4.758, 6.349, 0.994], [5.415, 2.265, 7.009], [7.908, 0.501, 3.484], [8.16, 6.022, 3.199], [0.479, 2.444, 7.658], [10.441, 5.132, 2.125], [0.562, 2.937, 0.134], [0.953, 7.86, 2.158], [4.966, 9.15, 1.683], [8.433, 8.51, 3.747], [3.835, 7.8, 8.516], [7.847, 8.632, 6.077], [5.617, 2.202, 4.372], [8.194, 3.323, 7.263], [3.327, 6.881, 3.29], [6.874, 8.025, 0.669], [4.763, 2.139, 2.006], [6.094, 7.425, 3.196], [5.816, 4.731, 7.418], [4.707, 10.319, 10.032], [3.186, 5.666, 7.012], [5.587, 9.863, 4.094], [0.642, 5.309, 8.726], [5.155, 4.665, 4.675], [8.981, 9.304, 1.429]], "Zr": [[3.769, 6.143, 5.147], [1.254, 9.435, 0.88], [6.695, 3.596, 5.761], [7.33, 9.673, 7.724], [2.109, 6.706, 9.218], [3.081, 9.226, 7.131], [6.762, 6.146, 1.652], [6.935, 9.401, 2.492], [8.96, 10.209, 5.019], [1.379, 1.608, 9.277], [4.888, 8.187, 10.432], [9.559, 5.047, 7.485], [1.146, 2.86, 5.432], [1.883, 5.837, 2.477], [1.544, 10.574, 4.075], [7.222, 7.102, 4.917], [4.09, 0.36, 1.348], [3.828, 3.252, 3.675], [8.52, 0.239, 0.166], [5.267, 1.252, 8.855], [7.033, 2.196, 2.501], [8.031, 7.071, 9.591], [3.931, 3.838, 7.675]]}}, "run_times": ["melt and quench on the learned potential PET-MAD-S 1.6 (with VASP's single points, to correct its pressure), 6 runs (99 to 102 atoms): 5,259 to 8,126 s each on 4 vCPUs (AMD EPYC).", "r²SCAN+rVV10 relaxation in VASP, 6 runs (99 to 102 atoms): 288 to 765 s each on 16 vCPUs (AMD EPYC, Intel Xeon).", "r²SCAN response to a field in VASP, 4 runs (99 to 102 atoms): 1,018 to 1,436 s each on 16 vCPUs (AMD EPYC, Intel Xeon).", "r²SCAN+rVV10 force constants in VASP, 4 runs (99 to 102 atoms): 450 to 854 s each on 16 vCPUs (AMD EPYC, Intel Xeon).", "r²SCAN+rVV10 elastic constants in VASP, 6 runs (99 to 102 atoms): 605 to 1,125 s each on 16 vCPUs (AMD EPYC, Intel Xeon).", "HSE06 levels in VASP, 4 runs (99 to 102 atoms): 160 to 357 s each on 16 vCPUs (Intel Xeon).", "r²SCAN optical spectrum in VASP, 4 runs (99 to 102 atoms): 470 to 634 s each on 16 vCPUs (AMD EPYC, Intel Xeon)."]}